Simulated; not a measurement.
{"formula": "Ga27As26N", "space_group": "P1", "property": "point defect", "of": {"defect": "As on N's site"}, "method": {"name": "r²SCAN supercell at one k-point, searched from several starting structures in PBEsol, relaxed in VASP, given its energies by single points in our DFT code, corrected for its size, and set against HSE06's band edges", "program": "VASP 6.6.1 for the supercells' structures, with our DFT code for their energies, our DFT code for the band edges and the permittivity, and pydefect 0.10.1 for the correction", "known_error": "This sort of defect wasn't checked systematically, but donors' levels deeper than 0.1 eV were 0.4 eV from measured ones on average, and anion vacancies' 0.6 eV; formation energies were 0.5 eV off for Schottky and Frenkel pairs, nearly all in halides, and a like calculation of neutral oxygen vacancies was 0.8 eV off. All those tests but the oxygen vacancies' had VASP's energies for the supercells, and not our DFT code's. The cells weren't relaxed again in our DFT code, which would usually change the energies only slightly."}, "notes": ["But for a few atoms, the crystal's cell is nearly 27 copies of a smaller one. The smaller cell's bands and phonon branches are folded into this one's zone, so a gap may be direct, or a state or mode lie at Γ, only by that folding.", "An electron that might trap itself beside it wasn't sought. Only the nearest neighbours are listed, so longer bonds may be left out."], "caution": "Some of these results are doubtful; see the notes after them.", "structure": {"cell": {"a": 6.882, "b": 13.181, "c": 14.335, "alpha": 67.9, "beta": 85.42, "gamma": 85.01}, "sites": [["Ga", "1a", 0, 0, 0], ["Ga", "1a", 0.0177, 0.1609, 0.4059], ["Ga", "1a", 0.0405, 0.0774, 0.6989], ["Ga", "1a", 0.1148, 0.2237, 0.1156], ["Ga", "1a", 0.1475, 0.2975, 0.8168], ["Ga", "1a", 0.1812, 0.3713, 0.5194], ["Ga", "1a", 0.2198, 0.4449, 0.2231], ["Ga", "1a", 0.2599, 0.5225, 0.9256], ["Ga", "1a", 0.2938, 0.5942, 0.6295], ["Ga", "1a", 0.3386, 0.6636, 0.334], ["Ga", "1a", 0.3704, 0.7435, 0.0373], ["Ga", "1a", 0.4067, 0.8224, 0.7366], ["Ga", "1a", 0.4372, 0.8952, 0.4421], ["Ga", "1a", 0.482, 0.9686, 0.1477], ["Ga", "1a", 0.5194, 0.041, 0.8449], ["Ga", "1a", 0.573, 0.1292, 0.5289], ["Ga", "1a", 0.605, 0.1901, 0.2831], ["Ga", "1a", 0.6293, 0.2587, 0.9705], ["Ga", "1a", 0.6667, 0.3339, 0.6692], ["Ga", "1a", 0.7044, 0.3786, 0.3759], ["Ga", "1a", 0.7416, 0.4822, 0.0754], ["Ga", "1a", 0.7755, 0.5571, 0.7779], ["Ga", "1a", 0.8087, 0.6281, 0.4793], ["Ga", "1a", 0.8485, 0.6998, 0.1887], ["Ga", "1a", 0.8888, 0.7797, 0.8882], ["Ga", "1a", 0.9213, 0.8525, 0.5898], ["Ga", "1a", 0.9612, 0.9253, 0.2972], ["As", "1a", 0.0252, 0.804, 0.0298], ["As", "1a", 0.0615, 0.8817, 0.7291], ["As", "1a", 0.0897, 0.9627, 0.4333], ["As", "1a", 0.1371, 0.0294, 0.1391], ["As", "1a", 0.1745, 0.1032, 0.8408], ["As", "1a", 0.2103, 0.1797, 0.5378], ["As", "1a", 0.2466, 0.2488, 0.259], ["As", "1a", 0.2868, 0.3262, 0.9562], ["As", "1a", 0.3226, 0.3991, 0.6586], ["As", "1a", 0.368, 0.4664, 0.363], ["As", "1a", 0.3983, 0.5482, 0.066], ["As", "1a", 0.4342, 0.6257, 0.7666], ["As", "1a", 0.4671, 0.6983, 0.4716], ["As", "1a", 0.5096, 0.7718, 0.1768], ["As", "1a", 0.5456, 0.8452, 0.8783], ["As", "1a", 0.5833, 0.927, 0.577], ["As", "1a", 0.6216, 0.9983, 0.2883], ["As", "1a", 0.6572, 0.0671, 0.9875], ["As", "1a", 0.6947, 0.1435, 0.6832], ["As", "1a", 0.7669, 0.2855, 0.1136], ["As", "1a", 0.8032, 0.3612, 0.8104], ["As", "1a", 0.836, 0.4308, 0.5079], ["As", "1a", 0.8742, 0.5021, 0.2193], ["As", "1a", 0.9155, 0.5848, 0.917], ["As", "1a", 0.9494, 0.6567, 0.6188], ["As", "1a", 0.9932, 0.7295, 0.3248], ["N", "1a", 0.7264, 0.2146, 0.3984]], "relaxed_in": "r²SCAN", "starting_structure": "a calculated one from the Open Quantum Materials Database"}, "values": {"host_band_gap_eV": 1.07, "stable_charges": [0], "transition_levels": [], "formation_energy_with_fermi_level_at_valence_band_top_eV": {"0": -1.41}, "formation_energy_with_fermi_level_in_mid_gap_eV": -1.41, "growth_for_these_energies": {"favours_the_defect": "most", "chemical_potentials_from_elements_at_0_K_eV": {"As": -0.63, "N": -1.03}, "in_equilibrium_with": ["the phases into which the crystal would decompose, in its place", "solid GaAs from the Materials Project", "solid GaN from the Materials Project"]}}, "ground_state": {"method": "r²SCAN", "program": "our DFT code", "energy_above_hull_meV_per_atom": 28, "magnetic_order": "none"}, "notes_on_the_results": {"notes": ["Its formation energy is below zero at every Fermi level, so either the crystal takes up this defect in bulk, or a competing phase that would limit it isn't listed.", "Charges from +2 to −2 were calculated, in a supercell of 108 atoms whose images lie 13.8 Å apart. There, at one mean-value k-point, away from Γ, VASP relaxed 17 defect structures with PBEsol, and then, with r²SCAN, the best at each charge that the defect held. A relaxation stops, often at its first step in the second functional, once it is predicted to gain under 4 meV more in the first or 8 meV in the second, and that gain is counted. One that runs out of steps may have up to 50 meV left. The size correction (after Kumagai and Oba) uses a static permittivity of 14.1.", "Aligned by the mean electrostatic potential, HSE06's valence-band top lies 0.16 eV below r²SCAN's, and its conduction-band bottom 0.25 eV above r²SCAN's, whose gap is 0.65 eV with the supercell's settings. Unless it is said below, a deep level stays put while those edges move, so its depth changes by that edge's shift.", "The formation energies and levels are from single points in our DFT code with r²SCAN, at the same k-point, on the structures that VASP relaxed: the perfect cell's and the defect's at charges of +2, +1 and 0. The elements' energies are our DFT code's too, as the chemical potentials are. The structures, the spins and the orbitals that decide which states count are VASP's. So are r²SCAN's own gap and band edges above.", "The defect is neutral at every Fermi level, with no level in the gap.", "At a charge of 0, it has 4 Ga at 2.43 Å, where N had 4 Ga at 2.05 Å.", "These energies put the crystal 28 meV per atom above its competing phases of other formulas, which is within the functional's error, so it is taken as level with them, which narrows the chemical potentials' range or fixes them.", "With the Fermi level at the valence-band top, the formation energy is 2.94 eV at a charge of +2 and 3.05 eV at +1. By these runs those charges are never stable, and in a larger cell the defect may not keep them.", "N₂ is taken as no richer than at 1000 K and 1 bar, and all else is at 0 K. The supercell's shape and volume were held, and the strain around this As reaches its images, so the formation energies may be too high or too low.", "The remaining notes are on the crystal's structure and ground state.", "At its size, the gap in r²SCAN is typically 20 to 40% too narrow, by our tests, and can be under half the real one."]}, "run_times": {"this_property": ["Our DFT code, r²SCAN single point, 5 runs: from 2.1 min (108 atoms, 1 k-point) to 4.3 min (108 atoms, 1 k-point, spin-polarised, charged cell) on 4 vCPUs (Intel Xeon), summing to 14 min.", "Our DFT code, HSE06 single point (54 atoms, 4 k-points): 11 min on 32 vCPUs (AMD EPYC).", "Our DFT code, r²SCAN single point with band energies (54 atoms, 20 k-points, bands at 4 k-points): 61 s on 16 vCPUs (AMD EPYC).", "Our DFT code, r²SCAN DFPT Γ-point phonons, permittivity and Born charges with their ground state (54 atoms, 36 k-points, further k-points of its own for the field's response): 2.4 h on 16 vCPUs (AMD EPYC).", "pydefect, finite-size charge corrections, 15 runs: 2 to 3 s each on 4 vCPUs, summing to 32 s.", "Its runs, timed or not, include those on the perfect crystal, and any on an element, but not those behind its hull of competing phases."]}}